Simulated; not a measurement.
{"formula": "Fe2CrO4", "space_group": "P4_1", "property": "relaxed structure and formation energy", "method": {"name": "r²SCAN+U (U = 2.5 eV on Fe and 1 eV on Cr)", "program": "dft", "known_error": "On oxides and halides with a U in our tests, it missed measured formation enthalpies by 0.03 eV per atom and volumes by 1% on average. Its competing phases and elements may have used any of our builds. Put on one zero, their energies agreed within 0.13 meV per atom in nine of ten, but about one magnetic run in fifty ended in another state."}, "notes": ["A learned potential took the relaxation's first steps, and DFT finished it. No distortion of lower symmetry was looked for, except any that an order of spins or orbitals brings, so the crystal may be unstable against one.", "The hull is built from a list of measured and predicted phases of these elements, in the same method. Most of those were relaxed by a learned potential and then loosely by DFT, which in a few left the potential's cell as it was.", "The energies of the metals with a U, and of O₂, F₂ and Cl₂, each have a shift that is fitted to measured formation enthalpies.", "A label such as Fe1 counts that element's sites, in the structure's order.", "The formation energy is relative to Fe's fitted energy, Cr's fitted energy and O₂'s fitted energy.", "In our tests on oxides, the gap in r²SCAN with a U missed measured ones by 0.5 eV on average, and was about as often too wide as too narrow.", "r²SCAN+U can choose the wrong magnetic order, or give one to a crystal that really has none.", "With a U, an order of the d orbitals can distort a crystal far more than it really does."], "caution": "Some of these results are doubtful; see the notes after them.", "values": {"formation_energy_eV_per_atom": -1.904, "energy_above_hull_meV_per_atom": 4, "band_gap_eV": 1.24, "gap_is_direct": false, "least_direct_gap_eV": 1.96, "density_g_per_cm3": 5.11, "volume_Å3_per_atom": 10.57, "magnetic_order": "ferrimagnetic", "kind_of_order_is_decided_in_this_method": true, "net_moment_μB_per_formula_unit": 2.0, "dimensions_of_bonding": 3, "is_polar": false, "nearest_neighbours_Å": {"Fe–O": 1.88, "Cr–O": 1.97}, "neighbours": {"Fe1": "6 O at 2.02 to 2.17 Å [FeO₆ octahedron, angles 83 to 98°]", "Fe2": "4 O at 1.88 to 1.93 Å [FeO₄ tetrahedron]", "Cr": "6 O at 1.97 to 2.01 Å [CrO₆ octahedron, angles 83 to 94°]", "O1": "3 Fe (1 at 1.88, 1 at 2.12 and 1 at 2.13 Å) and 1 Cr at 1.97 Å", "O2": "3 Fe (1 at 1.90, 1 at 2.02 and 1 at 2.17 Å) and 1 Cr at 1.98 Å", "O3": "2 Fe at 1.93 and 2.09 Å and 2 Cr at 2.01 Å", "O4": "2 Fe at 1.91 and 2.16 Å and 2 Cr at 1.98 and 2.00 Å"}, "shortest_distances_of_other_pairs_Å": {"Fe–Fe": 2.92, "Fe–Cr": 2.96, "Cr–Cr": 2.99}, "lowest_mixture_of_other_formulas": [{"formula": "Fe3O4", "space_group": "Imma", "share_of_atoms": 0.5, "formation_energy_eV_per_atom": -1.65, "structure_is_from": "the Materials Project"}, {"formula": "FeCr2O4", "space_group": "I4_1/amd", "share_of_atoms": 0.5, "formation_energy_eV_per_atom": -2.165}], "energy_above_that_mixture_meV_per_atom": 4}, "measured": ["Measured on Fe2CrO4 (spinel, Fd-3m): saturation moment per atom 0.343 μB (4 K)."], "structure": {"cell": {"a": 5.94, "c": 8.389}, "sites": [["Fe", "4a", 0.0019, 0.242, 0], ["Fe", "4a", 0.2544, 0.2585, 0.3772], ["Cr", "4a", 0.247, 0.4999, 0.7529], ["O", "4a", 0.0079, 0.2697, 0.7482], ["O", "4a", 0.0179, 0.7423, 0.7586], ["O", "4a", 0.2563, 0.5196, 0.5143], ["O", "4a", 0.2673, 0.4894, 0.9889]], "relaxed_in": "r²SCAN+U (U = 2.5 eV on Fe and 1 eV on Cr)", "before_relaxation": {"source": "a calculated one from the Open Quantum Materials Database", "space_group": "P4_122", "cell": {"a": 5.975, "c": 8.429}, "sites": [["Fe", "4a", 0, 0.2468, 0], ["Fe", "4c", 0.2533, 0.2533, 0.375], ["Cr", "4b", 0.5, 0.249, 0], ["O", "8d", 0.0124, 0.2599, 0.7467], ["O", "8d", 0.2593, 0.4885, 0.9893]]}}, "notes_on_the_results": {"notes": ["The crystal's structure is within 0.1 Å of space group P4_122.", "The crystal's relaxation began in space group P4_122 with 28 atoms in the primitive cell, and didn't keep that symmetry.", "Through its 6 O, Fe1 shares edges with 2 Fe and 4 Cr, and corners with 6 Fe (Fe–O–Fe 118 to 126°). Through its 4 O, Fe2 shares corners with 6 Fe (Fe–O–Fe 118 to 126°) and 6 Cr. Through its 6 O, Cr shares edges with 4 Fe and 2 Cr, and corners with 6 Fe.", "Another structure of this formula, one built by analogy in space group Imma, lies 7 meV per atom above the crystal.", "Occupations of the d shells' natural orbitals, out of 1 for each spin, with U = 1 eV on Cr and 2.5 eV on Fe: Fe1, majority 1.00 × 2, 0.99, 0.98 × 2 and minority 0.97, 0.14, 0.10, 0.05, 0.04; Fe2, majority 1.00 × 2, 0.99 × 3 and minority 0.23, 0.22, 0.21, 0.13, 0.11; Cr, majority 0.98, 0.97 × 2, 0.30 × 2 and minority 0.25, 0.24, 0.10 × 2, 0.09.", "The electrons with a U may settle in several states, and this is the lowest that a search found in this cell. The orbitals with a U have less symmetry than the starting structure, and the atoms were free to follow.", "The band gap runs from the top of the valence bands at X in the minority spin to the bottom of the conduction bands at X in the other. The least direct gap within one spin lies at Γ."]}, "run_times": {"relaxation_and_ground_state": ["The learned potential PET-OMat, first guess at the structure, which DFT may not use (28 atoms): 9 s on 4 vCPUs (AMD EPYC).", "r²SCAN+U single point, 8 runs (28 atoms): from 19 s (36 k-points, spin-polarised, light settings) to 52 s (36 k-points, spin-polarised) on 4 vCPUs, summing to 5.8 min.", "r²SCAN+U single point, 75 runs (spin-polarised): from 20 s (28 atoms, 64 k-points, light settings) to 72 s (28 atoms, 256 k-points) on 16 vCPUs (AMD EPYC), summing to 58 min.", "r²SCAN+U search for the lowest filling of the orbitals, 3 runs (28 atoms, 8 k-points, spin-polarised, light settings): 48 s to 11 min each on 4 vCPUs, summing to 19 min.", "r²SCAN+U relaxation, 6 runs (28 atoms, spin-polarised): from 25 s (64 k-points, 2 steps) to 56 s (36 k-points, 8 steps) on 16 vCPUs (AMD EPYC), summing to 4.7 min.", "r²SCAN+U single point with band energies, 2 runs (28 atoms, 150 k-points, spin-polarised): 49 s (bands at 53 k-points) and 51 s (bands at 31 k-points) on 16 vCPUs (AMD EPYC).", "Together these used 19 vCPU-hours."]}}